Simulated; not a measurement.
{"formula": "CdFe2O4", "space_group": "Fd-3m", "property": "relaxed structure and ground state", "method": {"name": "PBE0", "program": "dft", "in_general": "The crystal is relaxed with density functional theory in a plane-wave PAW code, using PBE0, a hybrid functional with a quarter of exact exchange, with spin. DFT starts from a learned potential's guess (PET-MAD or PET-OMat) where that lies near the starting structure, and from the starting structure too where the guess goes far. A few collinear magnetic orders are tried wherever a moment survives, and the relaxation keeps the starting symmetry unless such an order lowers it. All this is at 0 K, for perfectly ordered crystals, without zero-point energy, spin–orbit coupling, a Hubbard U or long-range dispersion forces. Here r²SCAN relaxes each crystal first and searches its magnetic orders. PBE0 then relaxes it again on a coarser k-mesh, and its energy is corrected to the usual mesh by the change that r²SCAN shows between the two. In HSE06, where we tested it, that leaves an error of about 2 meV per atom in an insulator, and up to 20 in a metal. Where both functionals give a crystal no moments and a gap of over 0.15 eV, and r²SCAN shows that the coarser mesh displaces its structure, that is corrected in the same way."}, "structure": {"origin_choice": 2, "cell": {"a": 8.71}, "sites": [["Cd", "8a", 0.125, 0.125, 0.125], ["Fe", "16d", 0.5, 0.5, 0.5], ["O", "32e", 0.2674, 0.2674, 0.2674]], "relaxed_in": "PBE0", "starting_structure": "a calculated one from the Materials Project", "before_relaxation": {"space_group": "Fd-3m", "origin_choice": 2, "cell": {"a": 8.736}, "sites": [["Cd", "8a", 0.125, 0.125, 0.125], ["Fe", "16d", 0.5, 0.5, 0.5], ["O", "32e", 0.2672, 0.2672, 0.2672]]}}, "values": {"volume_Å3_per_atom": 11.8, "density_g_per_cm3": 5.79, "formation_energy_eV_per_atom": -1.563, "band_gap_eV": 4.17, "least_direct_gap_eV": 4.21, "magnetic_order": "antiferromagnetic", "net_spin_moment_μB_per_formula_unit": 0.0, "largest_atomic_spin_moment_μB": 4.06}, "notes_on_the_results": {"notes": ["Relaxed CdFe₂O₄: space group Fd-3m, 14 atoms in the primitive cell, 11.80 Å³ per atom, 5.79 g/cm³", "Neighbours: Cd has 4 O at 2.15 Å [CdO₄ tetrahedron]. Fe has 6 O at 2.04 Å [FeO₆ octahedron, angles 81 to 99°]. O has 3 Fe at 2.04 Å and 1 Cd at 2.15 Å. The shortest Fe–Fe distance is 3.08 Å, Cd–Fe 3.61 Å and Cd–Cd 3.77 Å.", "Formation energy: −1.563 eV per atom, from hcp Cd (space group P6_3/mmc), ferromagnetic bcc Fe (space group Im-3m) and O₂ molecules.", "Magnetism: antiferromagnetic, with no net moment. Spins are opposed in 2/3 of the Fe–Fe pairs at 3.08 Å. The spins form (210) layers 1.0 Å apart, two up and two down. The moments within atomic spheres, whose radii are about 0.4 of each atom's shortest bond and so grow with it, are Fe ±4.06, O ±0.09 μB. r²SCAN searched the magnetic orders from six collinear starts, and its best with opposed spins was then relaxed in PBE0, as were parallel spins. In PBE0 it lies 9.6 meV per Fe below them. In r²SCAN itself, the best order with opposed spins lies 56 meV per Fe below parallel spins.", "This order strains the crystal by up to 0.4%, which is averaged out in the structure above.", "r²SCAN had relaxed the crystal to 11.80 Å³ per atom.", "Band gap (PBE0): 4.17 eV, indirect. The least direct gap is 4.21 eV. That is in the zone of the magnetic cell, which is twice as large as the crystal's primitive cell and folds its bands. On this structure r²SCAN's gap is 1.46 eV, and its least direct gap is 1.53 eV."]}, "run_times": {"this_calculation": ["r²SCAN single point, 12 runs: from 6 s (14 atoms, 4×4×4 k-mesh, light settings) to 28 s (28 atoms, 32 k-points, spin-polarised) on 4 vCPUs, summing to 2.8 min.", "r²SCAN single point, 2 runs (28 atoms, 108 k-points, spin-polarised): 22 to 25 s each on 16 vCPUs.", "r²SCAN relaxation, 2 runs (spin-polarised, 5 steps): 5 s (14 atoms, 5×5×5 k-mesh) and 15 s (28 atoms, 36 k-points) on 16 vCPUs.", "PBE0 single point (28 atoms, 32 k-points, spin-polarised): 69 s on 32 vCPUs (AMD EPYC).", "PBE0 single point (14 atoms, 4×4×4 k-mesh, spin-polarised): 39 s on 16 vCPUs (Intel Xeon).", "PBEsol+U single point, 2 runs (spin-polarised): 5 s (14 atoms, 16 k-points) and 8 s (28 atoms, 8 k-points) on 4 vCPUs (AMD EPYC).", "PBE0 single point (28 atoms, 32 k-points, spin-polarised): 2.0 min on 32 vCPUs (AMD EPYC).", "PBE0 single point (14 atoms, 4×4×4 k-mesh, spin-polarised): 52 s on 16 vCPUs (Intel Xeon).", "PBE0 relaxation (28 atoms, 32 k-points, spin-polarised, 4 steps): 83 s on 32 vCPUs (AMD EPYC).", "PBE0 relaxation (14 atoms, 4×4×4 k-mesh, spin-polarised, 4 steps): 71 s on 16 vCPUs (AMD EPYC).", "r²SCAN single point with band energies, 3 runs (28 atoms, 108 k-points, spin-polarised): from 28 s (bands at 6 k-points) to 40 s (bands at 25 k-points) on 16 vCPUs, summing to 98 s.", "PBE0 single point with band energies (28 atoms, 32 k-points, bands at 1 k-point, spin-polarised): 75 s on 16 vCPUs (AMD EPYC).", "Together these used 4.4 vCPU-hours."]}}